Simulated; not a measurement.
{"formula": "SrSbSe2F", "space_group": "P4/nmm", "property": "electric field gradients and quadrupole couplings", "method": {"name": "r²SCAN+rVV10", "program": "dft", "known_error": "These runs use's own PAW data, which differ from the ground state's."}, "notes": ["The gradients are for atoms at rest. Vzz is the tensor's principal value of largest size. A coupling is the size of eQVzz/h, for the isotope's tabulated quadrupole moment Q (Stone, IAEA, INDC(NDS)-0833, 2021). A site's number counts its element's sites in the structure's order.", "Spin–orbit coupling is left out, which can move the gradients at and beside Sb. In our tests it moved some heavy elements' by next to nothing, and Bi's in Bi₂Se₃ by over half.", "The remaining notes are on the crystal's structure and ground state.", "The ground state's two gaps alone don't show whether spin–orbit coupling has inverted the bands."], "caution": "Some of these results are doubtful; see the notes after them.", "structure": {"origin_choice": 2, "cell": {"a": 4.082, "c": 14.318}, "sites": [["Sr", "2c", 0.25, 0.25, 0.099], ["Sb", "2c", 0.25, 0.25, 0.633], ["Se", "2c", 0.25, 0.25, 0.3895], ["Se", "2c", 0.25, 0.25, 0.8094], ["F", "2a", 0.75, 0.25, 0]], "relaxed_in": "r²SCAN+rVV10", "starting_structure": "a calculated one from the Materials Project"}, "values": {"sites": {"Sr": {"Vzz_1e21_V_per_m2": 3.17, "asymmetry": 0.0, "isotope": "87Sr", "quadrupole_coupling_size_MHz": 23.4, "highest_NQR_line_MHz": 3.9}, "Sb": {"Vzz_1e21_V_per_m2": -18.0, "asymmetry": 0.0, "Vzz_axis": "along c (towards a neighbouring Se)", "isotope": "121Sb", "quadrupole_coupling_size_MHz": 237, "highest_NQR_line_MHz": 71.0}, "Se1": {"Vzz_1e21_V_per_m2": -34.2, "asymmetry": 0.0}, "Se2": {"Vzz_1e21_V_per_m2": 30.6, "asymmetry": 0.0}, "F": {"Vzz_1e21_V_per_m2": 0.56, "asymmetry": 0.0}}}, "ground_state": {"method": "r²SCAN+rVV10", "program": "dft", "energy_above_hull_meV_per_atom": 0, "magnetic_order": "none"}, "notes_on_the_results": {"notes": ["By Löwdin's projections in the DFT code, Sb's p orbital along the axis of Vzz holds 0.87 electrons, and the two across it 0.81 each on average. These counts move charge from anions to cations, so they compare only between sites with like neighbours, and to about 0.03 electron. In our tests an imbalance of under 0.2 electron followed the gradient poorly.", "At Sr, Se1, Se2 and F, a coarser mesh of k-points may change the gradient by up to a quarter, or by 0.04 × 10²¹ V/m² where it is small.", "The remaining notes are on the crystal's structure and ground state.", "The ground state's bands, in r²SCAN+rVV10, touch or overlap only slightly, and that functional can close a real gap."]}, "run_times": {"this_property": ["r²SCAN+rVV10 single point with electric field gradients (10 atoms, 1,568 k-points): 56 s on 4 vCPUs (Intel Xeon).", "r²SCAN+rVV10 single point with electric field gradients on a coarser k-mesh as a check (10 atoms, 726 k-points): 30 s on 4 vCPUs (Intel Xeon).", "r²SCAN+rVV10 single point (10 atoms, 243 k-points): 13 s on 4 vCPUs (AMD EPYC).", "Together these used 6.6 vCPU-minutes."]}}